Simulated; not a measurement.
{"formula": "Cu3NbSe2S2", "space_group": "Cmm2", "property": "point defect", "of": {"defect": "Co on Nb's site"}, "method": {"name": "r²SCAN supercell at one k-point, searched from several starting structures in PBEsol, corrected for its size, and set against HSE06's band edges", "program": "VASP 6.6.1, with our DFT code for the band edges and the permittivity, and pydefect 0.10.1 for the correction", "known_error": "Twenty-nine levels of Ti to Cu, nearly all in tetrahedral semiconductors, were 0.2 eV from measured ones on average, but both in gaps of over 3.5 eV were 0.8 too high; formation energies were 0.5 eV off for Schottky and Frenkel pairs, nearly all in halides, and a like calculation of neutral oxygen vacancies was 0.8 eV off."}, "notes": ["Charges from +2 to −4 were calculated, in a supercell of 48 atoms whose images lie 9.8 Å apart. There, at one mean-value k-point, away from Γ, VASP relaxed 35 defect structures with PBEsol, and then, with r²SCAN, the best at each charge that the defect held. A relaxation stops, often at its first step in the second functional, once it is predicted to gain under 4 meV more in the first or 8 meV in the second, and that gain is counted. One that runs out of steps may have up to 50 meV left. The size correction (after Kumagai and Oba) uses a static permittivity of 6.8 to 6.9 by axis.", "The remaining notes are on the crystal's structure and ground state.", "r²SCAN puts Cu's and Ag's filled d levels too high, so such a compound's gap is typically 0.6 to 1.1 eV too narrow, and can close."], "values": {"host_band_gap_eV": 2.32, "stable_charges": [1, 0, -1, -2], "transition_levels": [{"charges": "+1/0", "above_valence_band_eV": 0.32, "below_conduction_band_eV": 1.99}, {"charges": "0/-1", "above_valence_band_eV": 1.09, "below_conduction_band_eV": 1.22}, {"charges": "-1/-2", "above_valence_band_eV": 2.2, "below_conduction_band_eV": 0.12}], "formation_energy_with_fermi_level_at_valence_band_top_eV": {"+1": 0.51, "0": 0.83, "-1": 1.93, "-2": 4.12, "-3": 7.03}, "formation_energy_with_fermi_level_in_mid_gap_eV": 0.77, "growth_for_these_energies": {"favours_the_defect": "most", "chemical_potentials_from_elements_at_0_K_eV": {"Co": -0.77, "Nb": -3.4}, "in_equilibrium_with": ["solid CuSe from our own calculations", "solid Cu₃Se₂ from the Materials Project", "solid CuCo₂S₄ from the Materials Project"]}, "unpaired_electrons": {"+1": 3, "0": null, "-1": 5, "-2": 4}}, "structure": {"cell": {"a": 7.763, "b": 8.004, "c": 5.568}, "sites": [["Cu", "2a", 0, 0, 0], ["Cu", "4c", 0.25, 0.25, 0.4815], ["Nb", "2a", 0, 0, 0.4952], ["Se", "4d", 0.2585, 0, 0.7445], ["S", "4e", 0, 0.2344, 0.2519]], "relaxed_in": "r²SCAN", "starting_structure": "a calculated one from the Materials Project"}, "ground_state": {"method": "r²SCAN", "program": "our DFT code", "energy_above_hull_meV_per_atom": 0, "magnetic_order": "none"}, "notes_on_the_results": {"notes": ["Aligned by the mean electrostatic potential, HSE06's valence-band top lies 0.52 eV below r²SCAN's, and its conduction-band bottom 0.17 eV above r²SCAN's, whose gap is 1.63 eV with the supercell's settings. Unless it is said below, a deep level stays put while those edges move, so its depth changes by that edge's shift.", "At a charge of −2, with four unpaired electrons and 66% of the atoms' spin on one Co, it has 2 S at 2.30 Å, 2 Se at 2.43 Å and 6 Cu at 2.68 to 2.77 Å, where Nb had 2 S at 2.31 Å, 2 Se at 2.44 Å and 6 Cu at 2.76 to 2.81 Å. At a charge of −1, with five unpaired electrons and 55% of the atoms' spin on one Co, it has 2 S at 2.28 Å, 2 Se at 2.41 Å and 6 Cu at 2.66 to 2.77 Å, where Nb had 2 S at 2.31 Å, 2 Se at 2.44 Å and 6 Cu at 2.76 to 2.81 Å. At a charge of 0, it has 2 S at 2.14 Å, 2 Se at 2.26 Å and 6 Cu at 2.69 to 2.85 Å, where Nb had 2 S at 2.31 Å, 2 Se at 2.44 Å and 6 Cu at 2.76 to 2.81 Å. At a charge of +1, with three unpaired electrons and 70% of the atoms' spin on one Co, it has 2 S at 2.21 Å, 2 Se at 2.36 Å and 6 Cu at 2.66 to 2.74 Å, where Nb had 2 S at 2.31 Å, 2 Se at 2.44 Å and 6 Cu at 2.76 to 2.81 Å.", "Where Co has a partly filled d or f shell, its levels are less sure, since r²SCAN misplaces such a shell. The spin isn't settled, since with four unpaired electrons the charge of 0 lies only about 0.06 eV higher than with none. That near the conduction-band bottom, and at so high a charge, (−1/−2) may not lie in the gap at all, given the error of the correction for the cell's size.", "With the Fermi level less than 0.39 eV below the conduction-band bottom its energy is below zero, so it would form until it had pushed the Fermi level back.", "At a charge of −3, where it isn't stable, the last carriers may be the band's own, which only so small a cell holds near the defect. The size correction reaches 2.3 eV, so the energy at a charge of −3 is less sure. The level (+1/0) lies inside r²SCAN's own valence band, and would leave the gap if it moved with that edge to HSE06's. The level (−1/−2) lies inside r²SCAN's own conduction band, and would leave the gap if it moved with that edge to HSE06's. Only the nearest neighbours are listed, so longer bonds may be left out."]}, "run_times": {"this_property": ["Our DFT code, r²SCAN single point (8 atoms, 48 k-points): 9 s on 4 vCPUs (AMD EPYC).", "Our DFT code, HSE06 single point with band energies (8 atoms, 54 k-points, bands at 7 k-points): 76 s on 16 vCPUs (AMD EPYC).", "Our DFT code, r²SCAN single point with band energies (8 atoms, 108 k-points, bands at 4 k-points): 10 s on 4 vCPUs (AMD EPYC).", "Our DFT code, r²SCAN DFPT Γ-point phonons, permittivity and Born charges with their ground state (8 atoms, 96 k-points, further k-points of its own for the field's response): 42 s on 16 vCPUs (AMD EPYC).", "pydefect, finite-size charge corrections, 38 runs: 2 to 3 s each on 4 vCPUs, summing to 86 s.", "Its runs, timed or not, include those on the perfect crystal, and any on an element, but not those behind its hull of competing phases."]}}